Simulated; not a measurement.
{"property": "migration barrier of a dopant or an impurity", "host": "LiTaO3", "host_structure": "rhombohedral", "guest": "Sb", "defect": "interstitial Sb", "charge": 5, "unpaired_electrons": 0, "choice_of_charge": "A rough first look in r²SCAN tried the charges +5, +3, +1 and −1. This one was taken as the lowest of those over part of the gap. It needn't be the stable one at a given Fermi level.", "definition": "The highest point of the lowest path that was found on which the guest can travel without end in at least one direction, counted from the defect's lowest form (a form is a relaxed local minimum), at a fixed charge and spin. As for diffusion in equilibrium, the path needn't pass through that form, though a guest that starts there has to get out of it first. The guest may take a host atom's site while that atom stays beside it (within 3.3 Å for the lowest form, unless the path has a lower one, and about 4.7 Å on the way, or 0.3 Å more in the larger cell). It leaves out the energy to form the defect, and any trapping at others.", "method": "Plane-wave PAW DFT in our DFT code, on the host's r²SCAN lattice, with the supercell fixed and all atoms free. Forms were relaxed from many starts and joined by climbing-image elastic bands, in r²SCAN at 420 eV, in 80 sites with one mean-value k-point. The search then went on from its low forms and hops in 250 sites with the Γ point. In all it took 203 relaxations and 134 bands in r²SCAN. r²SCAN's barrier is from single points on the deciding structures, at 520 eV with one mean-value k-point. HSE06's adds to each of those the change from r²SCAN to HSE06 in the 80-site cell, where both relaxed the forms and the bands. HSE06 had no search of its own. The barrier has no spin polarisation. Single points at 420 eV, with the searches' k-points, then tested the lowest form and the highest saddle against r²SCAN's triplet and, if that lay under 2.5 eV above, against a start with opposite spins. Warnings about magnetism can come from those. A charged cell has a uniform background, and no correction, which would nearly cancel in a barrier. There is no zero-point, thermal, spin–orbit or added dispersion term.", "known_errors": "Against measured barriers of interstitials, r²SCAN missed 13 in covalent semiconductors, mostly silicon, by 0.11 eV on average (at worst 0.75 too low); 5 of H, Li and He in TiO₂, SnO₂ and In₂O₃ by 0.42 eV on average (at worst 1.15 too low); and 10 loosely measured ones, most in nitrides, by 0.43 eV on average (at worst 1.15 too low). HSE06 did about as well. None was of a halogen or in HfO₂, ZrO₂ or Al₂O₃, and a measured barrier can include trapping or be along a harder direction. The search can miss a lower form or path. A second one, with other random starts and twice the effort, moved 3 of 97 barriers by over 0.1 eV. VASP, on the same structures, came within 0.02 eV of 18 r²SCAN barriers of closed-shell defects in hosts with a gap, on average, and 0.11 at worst.", "migration_barrier_eV": {"r2SCAN": 4.16, "HSE06": 4.15}, "r2SCAN_barrier_is_for_travel": "within the (0 0 1) plane", "directions": {"about": "These are r²SCAN's as relaxed, and those by extent count from form A. Directions and planes are in the conventional cell, and stand for their equivalents, which together may span more dimensions than one path does. All but the lowest had a lighter search, and so are upper bounds.", "r2SCAN_barriers_by_extent_of_travel_eV": {"within the (0 0 1) plane": 4.16, "in all three dimensions": 5.04}}, "path": {"about": "Structures and energies here are r²SCAN's as relaxed, before the final single points, and energies count from form A. A letter stands for all of a form's copies by symmetry, and a hop may be taken either way. Up to five of the lowest forms are listed, with those on the path. Other atoms than those named may lie well off their sites.", "forms": {"A": {"r2SCAN_energy_eV": 0.0, "is": "Sb on a site of Li, with a displaced Li atom 3.1 Å from it. Nearest to the guest are 6 O at 1.95 to 2.05 Å."}, "B": {"r2SCAN_energy_eV": 0.35, "is": "Sb on a site of Ta, with a displaced Li atom 3.0 Å from it, and a host atom on another element's site. Nearest to the guest are 6 O at 1.91 to 2.12 Å."}, "C": {"r2SCAN_energy_eV": 0.45, "is": "Sb between the sites, with a displaced Li atom 3.6 Å from it. Nearest to the guest are 6 O at 1.95 to 2.05 Å."}, "D": {"r2SCAN_energy_eV": 0.68, "is": "Sb on a site of Ta, with a displaced Li atom 2.5 Å from it, and a host atom on another element's site. Nearest to the guest are 6 O at 1.92 to 2.11 Å."}, "E": {"r2SCAN_energy_eV": 0.75, "is": "Sb 0.3 Å from a site of Ta, with a displaced Li atom 3.0 Å from it, and a host atom on another element's site. Nearest to the guest are 6 O at 1.92 to 2.08 Å."}, "F": {"r2SCAN_energy_eV": 1.34, "is": "Sb 0.4 Å from a site of Li, with a displaced Li atom 2.3 Å from it. Nearest to the guest are 6 O at 1.97 to 1.98 Å and 1 Li at 2.32 Å."}, "G": {"r2SCAN_energy_eV": 1.35, "is": "Sb between the sites. Nearest to the guest are 6 O at 1.97 to 1.98 Å and 1 Li at 2.38 Å."}}, "hops": [{"hop": 1, "between": ["C", "A"], "largest_moves": "Sb by 1.5 Å and Li by 1.0 Å", "r2SCAN_energies_along_it_eV": [0.45, 0.73, 1.15, 1.77, 1.09, 0.22, 0.0]}, {"hop": 2, "between": ["G", "C"], "largest_moves": "Li by 2.9 Å", "r2SCAN_energies_along_it_eV": [1.35, 1.47, 1.62, 1.5, 1.31, 1.04, 0.73, 0.55, 0.45]}, {"hop": 3, "between": ["G", "F"], "largest_moves": "Sb by 3.0 Å and Li by 1.8 Å", "r2SCAN_energies_along_it_eV": [1.35, 1.41, 1.68, 3.06, 3.77, 4.13, 4.16, 3.81, 3.06, 1.56, 1.34], "is_the_highest": true}], "a_sequence_of_hops_that_repeats": [1, 2, 3, 3, 2, 1], "at_the_highest_saddle": "Nearest to the guest are 5 O at 1.88 to 2.03 Å."}, "r2SCAN_as_relaxed_by_sites_in_the_supercell_eV": {"80": 4.22, "250": 4.16, "80, for the larger cell's form and saddle": 4.21}, "structures": {"about": "The cells are the host's r²SCAN ones. The atoms are those within 4.5 Å of the guest, in Å from it, as r²SCAN relaxed them. The saddle needn't lie beside the lowest form.", "space_group": "R3c (161)", "conventional_cell_ang": [[5.137, 0.0, 0.0], [-2.568, 4.449, 0.0], [0.0, 0.0, 13.802]], "supercell_ang": [[0.0, 0.0, -13.802], [0.0, 14.829, 4.601], [12.842, 7.414, -4.601]], "lowest_form": ["Sb 0.00 0.00 0.00", "O -0.86 1.55 0.81", "O 1.78 -0.03 0.81", "O -0.88 -1.57 0.78", "O 0.61 1.35 -1.38", "O -1.48 -0.16 -1.38", "O 0.86 -1.26 -1.37", "Ta 0.00 0.00 -3.01", "Li 0.04 -3.03 -0.53", "Ta -0.01 3.15 -0.52", "Ta -2.73 -1.60 -0.52", "Ta 2.76 -1.56 -0.50", "O -3.17 -0.07 0.78", "O 1.59 -2.75 0.78", "O 1.56 2.79 0.79", "O -1.63 0.19 3.09", "O 1.01 1.32 3.10", "O 0.68 -1.53 3.13", "Ta -2.69 1.46 1.86", "Ta 2.62 1.61 1.85", "Li -2.59 1.50 -2.14", "Ta 0.10 -3.07 2.03", "Li 2.61 1.49 -2.15", "O -1.80 -2.97 -1.50", "O -1.62 3.15 -1.51", "O 3.55 -0.17 -1.50", "Li 0.00 2.98 2.54", "Li -2.58 -1.50 2.54", "Li 2.62 -1.47 2.56", "Li -0.05 -3.02 -2.61", "Ta 0.00 0.03 4.09", "O 1.66 0.16 -3.81", "O -0.97 1.34 -3.82", "O -0.66 -1.53 -3.84", "O -0.60 -4.39 0.76"], "highest_saddle": ["Sb 0.00 0.00 0.00", "O 0.35 1.17 1.43", "O -0.66 -0.86 -1.54", "O 1.57 0.65 -1.00", "O -1.81 -0.35 0.84", "O 0.23 -1.84 0.82", "O -0.48 2.15 -0.94", "Li 1.48 -0.75 2.00", "Li -1.64 0.94 -2.10", "Ta -1.60 -2.36 -0.25", "Ta 1.21 2.66 -0.11", "Ta -1.61 1.06 2.39", "Ta 1.20 -0.67 -2.74", "O 2.05 -1.90 -1.35", "O 3.10 -0.63 1.11", "O -0.54 -0.37 3.42", "O -2.47 2.25 1.19", "O 0.19 0.71 -3.57", "O 2.75 2.23 1.03", "O -3.39 0.82 -1.21", "O -3.14 -1.93 -1.19", "O -0.77 -3.66 -1.24", "Li 1.15 2.36 2.99", "Li -1.45 -2.08 3.09", "O 2.12 0.64 3.36", "O 0.45 3.87 1.12", "Li -4.05 -0.54 0.34", "Li -1.51 3.84 0.49", "Ta 3.65 -2.05 -0.30", "O 0.46 -2.14 -3.61", "Li 1.14 -3.60 -1.90", "O -2.32 -3.35 1.16", "O 1.69 -2.06 3.32", "O -0.78 2.38 3.47", "O -2.39 -0.37 -3.54", "Li 3.79 0.92 -1.90", "Ta 3.76 0.90 2.08", "Ta 1.23 -3.65 2.17", "O 2.74 -3.31 1.07", "O 2.10 3.75 -1.28"]}, "warnings_in_any_run_including_those_set_aside": {"cutoff_below_recommended": "The cutoff of 420 eV is below the recommended 500 eV.", "changed_orbitals": "An atom's p, d or f electrons moved to other orbitals or atoms between two SCF runs.", "neb_end_point": "The first end point has a residual force of 0.895 eV/Å, so the barrier from this end point is underestimated.", "neb_electronic_states": "The barrier may be based on energies from two different electronic states."}, "run_times": ["a first look at one charge, with several r²SCAN relaxations side by side, in our DFT code (81 atoms): 170 s on 16 vCPUs (AMD EPYC).", "a stretch of the search, which is many r²SCAN relaxations and elastic bands, in our DFT code, 4 runs (81 to 251 atoms): 4,351 to 6,897 s each on 16 vCPUs (AMD EPYC).", "r²SCAN single point, in our DFT code, 2 runs (81 atoms): 15 s each on 16 vCPUs (AMD EPYC).", "r²SCAN single point, at the higher cutoff and on the finer mesh, in our DFT code, 2 runs (251 atoms): 47 to 53 s each on 16 vCPUs (AMD EPYC).", "relaxations in r²SCAN and then in HSE06, in our DFT code (81 atoms): 64 s on 16 vCPUs (AMD EPYC).", "elastic bands in r²SCAN and then in HSE06, with their ends' relaxations, in our DFT code (81 atoms): 548 s on 16 vCPUs (AMD EPYC).", "HSE06 single point, in our DFT code (81 atoms): 41 s on 16 vCPUs (AMD EPYC).", "r²SCAN single points that test a closed shell against spin-polarised states, in our DFT code, 3 runs (81 to 251 atoms): 36 to 135 s each on 16 vCPUs (AMD EPYC)."]}